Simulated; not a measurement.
{"formula": "La2MgPtO6", "space_group": "R-3", "property": "Seebeck coefficient against doping and temperature", "of": {"carriers": "electrons"}, "method": {"name": "Boltzmann equation at a constant relaxation time, on HSE06's bands with spin–orbit coupling, as our own script fitted them to its levels and r²SCAN's", "program": "The DFT code and BoltzTraP2 26.3.1", "known_error": "In our only tests with gaps over 1 eV in r²SCAN, on three oxides and TiCoSb, whose gaps reach 2.2 eV, it fell short of all 14 measured coefficients, typically by a third."}, "notes": ["BoltzTraP2 interpolated the bands from 138 k-points that symmetry leaves distinct, and misses further points near the edges by about 1 meV.", "Each mass is that of one parabolic band with as many electrons and the same conductivity or Seebeck coefficient.", "The values without an axis are for grains of all orientations side by side.", "While one sign of carrier conducts, the coefficient depends on how the relaxation time changes with energy, and not on its length. The second set of values has scattering in proportion to the density of states, which in doped crystals missed measurements by more, nearly always falling short, and sometimes had the wrong sign.", "Doping only moves the Fermi level in the static crystal's bands, which is crude at 10²¹ per cm³. Phonon drag and polarons are left out, and whether the crystal can be so doped or so heated isn't calculated.", "The remaining notes are on the crystal's structure and ground state.", "In our tests on compounds of Rh, Ir, Pd, Pt or Au with oxygen or a halogen, the gap in r²SCAN was typically 30 to 50% narrower than HSE06's, which may itself be too wide."], "caution": "Some of these results are doubtful; see the notes after them.", "values": {"net_doping_per_cm3": [1e+18, 1e+19, 1e+20, 1e+21], "seebeck_coefficient_microvolt_per_K": {"300 K": [-644, -446, -253, -92], "600 K": [-732, -533, -336, -151], "900 K": [-775, -576, -378, -185]}, "seebeck_coefficient_with_scattering_by_density_of_states_microvolt_per_K": {"300 K": [-588, -390, -200, -51], "600 K": [-675, -477, -280, -99], "900 K": [-723, -525, -328, -138]}, "seebeck_coefficient_by_axis_microvolt_per_K": {"a": {"300 K": [-643, -445, -252, -92], "600 K": [-730, -532, -335, -150], "900 K": [-773, -574, -376, -182]}, "c": {"300 K": [-645, -447, -254, -93], "600 K": [-733, -535, -338, -153], "900 K": [-778, -580, -382, -189]}}, "conductivity_over_relaxation_time_1e18_per_ohm_m_s": {"300 K": [0.017, 0.17, 1.7, 15], "600 K": [0.015, 0.15, 1.4, 13], "900 K": [0.012, 0.12, 1.2, 11]}, "conductivity_over_relaxation_time_by_axis_1e18_per_ohm_m_s": {"a": {"300 K": [0.016, 0.16, 1.6, 14], "600 K": [0.014, 0.14, 1.3, 12], "900 K": [0.011, 0.11, 1.1, 9.9]}, "c": {"300 K": [0.019, 0.19, 1.9, 17], "600 K": [0.017, 0.17, 1.6, 15], "900 K": [0.014, 0.14, 1.4, 12]}}, "fermi_level_above_the_conduction_band_bottom_eV": {"300 K": [-0.13, -0.07, 0.0, 0.1], "600 K": [-0.32, -0.2, -0.08, 0.07], "900 K": [-0.53, -0.35, -0.17, 0.03]}, "conductivity_mass_in_electron_masses": {"300 K": [1.7, 1.7, 1.7, 1.9], "600 K": [1.9, 1.9, 2.0, 2.2], "900 K": [2.4, 2.4, 2.4, 2.6]}, "seebeck_mass_in_electron_masses": {"300 K": [3.2, 3.2, 3.2, 3.3], "600 K": [3.2, 3.2, 3.2, 3.1], "900 K": [2.9, 2.9, 2.9, 2.8]}, "highest_power_factor_over_relaxation_time_1e10_W_per_m_K2_s": {"300 K": 14, "600 K": 30, "900 K": 37}, "doping_at_that_power_factor_per_cm3": {"300 K": 5e+20, "600 K": 8e+20, "900 K": 1e+21}, "seebeck_coefficient_at_that_power_factor_microvolt_per_K": {"300 K": -138, "600 K": -168, "900 K": -185}, "gap_of_these_bands_eV": 3.99}, "structure": {"cell": {"a": 5.666, "c": 13.361}, "sites": [["La", "6c", 0, 0, 0.2508], ["Mg", "3a", 0, 0, 0], ["Pt", "3b", 0, 0, 0.5], ["O", "18f", 0.0028, 0.4247, 0.2496]], "relaxed_in": "r²SCAN", "starting_structure": "a calculated one from the Alexandria database"}, "ground_state": {"method": "r²SCAN", "program": "dft", "energy_above_hull_meV_per_atom": 8, "magnetic_order": "none"}, "notes_on_the_results": {"notes": ["The bands are r²SCAN's, corrected by a fit to HSE06's own levels at 54 k-points. Near the edges the fit misses a point that is left out of it by about 2 meV, on average.", "The bands have a gap of 3.99 eV, against a gap of 2.66 eV in r²SCAN with spin–orbit coupling. HSE06 places f bands only roughly, so these results would be unreliable if the narrow f bands of La lay near a band edge, which this calculation doesn't tell.", "Within 0.3 eV of their bottom, the conduction bands have minima at the zone-boundary point k = (0, 0.5, 1) (3 valleys). Here k is in the reciprocal axes of the conventional cell. Valleys with a barrier of under 15 meV between them count as one.", "The highest power factor is sought among the dopings of 10¹⁷ to 10²¹ per cm³ that give the coefficient the carriers' own sign, and leave the Fermi level within 0.5 eV of the gap. At 900 K it is still rising at one of those limits.", "The remaining notes are on the crystal's structure and ground state.", "The crystal lies 8 meV per atom above another structure of this formula, one built by analogy with a form of Pr₂MgPtO₆, in space group P2_1/c."]}, "run_times": {"this_property": ["r²SCAN+SOC single point with band energies, 2 runs (10 atoms, 4×4×4 k-mesh): 21 s (bands at 60 k-points) and 26 s (bands at 92 k-points) on 16 vCPUs (Intel Xeon).", "r²SCAN+SOC single point with band energies, 2 runs (10 atoms, 4×4×4 k-mesh): 17 s (bands at 6 k-points) and 26 s (bands at 10 k-points) on 4 vCPUs (Intel Xeon).", "Gaussian-process model of a hybrid's correction to the bands, 3 runs: 1 s each on 4 vCPUs (AMD EPYC), summing to 3 s.", "HSE06+SOC single point with band energies, 2 runs (10 atoms, 3×3×3 k-mesh, light settings): 77 s (bands at 20 k-points) and 1.7 min (bands at 28 k-points) on 16 vCPUs (Intel Xeon).", "BoltzTraP2, band interpolation and Boltzmann transport (10 atoms, 5 bands, 138 irreducible k-points): 2 s on 4 vCPUs (AMD EPYC).", "BoltzTraP2, band interpolation and search for valleys (10 atoms, 5 bands, 138 irreducible k-points): 1 s on 4 vCPUs (AMD EPYC).", "Together these used 64 vCPU-minutes."]}}